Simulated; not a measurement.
{"formula": "K2InCl5·H2O", "space_group": "Pnma", "property": "barrier to an ion's migration", "of": {"ion": "K", "charge": 1, "mechanism": "vacancy", "path": "the easiest"}, "method": {"name": "a search for hops in the learned potential PET-MAD, which gave no path to be calculated in r²SCAN", "program": "UPET 0.3.1 and ASE 3.30", "known_error": "For vacancies of singly charged cations in eleven crystals in our tests, plain r²SCAN missed measured barriers by 0.1 eV on average, and at worst by 0.3 eV."}, "notes": ["Within one search, any second potential only recalculates the energies, with no atom moved, and its figures aren't given here.", "The remaining notes are on the crystal's structure and ground state.", "The gap in r²SCAN is typically 20 to 30% too narrow, by our tests."], "values": {"barrier_eV": null}, "structure": {"cell": {"a": 14.017, "b": 9.55, "c": 7.54}, "sites": [["K", "8d", 0.1522, 0.002, 0.1205], ["In", "4c", 0.3906, 0.25, 0.1911], ["O", "4c", 0.0223, 0.25, 0.4655], ["H", "8d", 0.0424, 0.1677, 0.5333], ["Cl", "4c", 0.2439, 0.25, 0.3782], ["Cl", "4c", 0.2935, 0.25, 0.9108], ["Cl", "4c", 0.4939, 0.25, 0.4662], ["Cl", "8d", 0.1033, 0.4876, 0.6945]], "relaxed_in": "r²SCAN", "starting_structure": "a measured one from the Crystallography Open Database"}, "ground_state": {"method": "r²SCAN", "program": "dft", "energy_above_hull_meV_per_atom": 0, "magnetic_order": "none"}, "notes_on_the_results": {"notes": ["No barrier is given, since in the learned potential PET-MAD the atoms round the vacancy rearrange too far for it to be followed from site to site. That rests on structures that the potential relaxed and DFT didn't."]}, "run_times": {"this_property": ["The learned potential PET-MAD, relaxations and nudged elastic bands for a vacancy's hops, unfinished (87 atoms): 16 min on 16 vCPUs (AMD EPYC)."]}}